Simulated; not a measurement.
{"property": "migration barrier of a dopant or an impurity", "host": "SiGe", "host_structure": "ordered zinc-blende", "guest": "Mn", "defect": "interstitial Mn", "charge": 0, "unpaired_electrons": 3, "choice_of_charge": "A rough first look in r²SCAN tried the charges +2, +1 and 0. This one was taken as the lowest of those over part of the gap. It needn't be the stable one at a given Fermi level.", "definition": "The highest point of the lowest path that was found on which the guest can travel without end in at least one direction, counted from the defect's lowest form (a form is a relaxed local minimum), at a fixed charge and spin. As for diffusion in equilibrium, the path needn't pass through that form, though a guest that starts there has to get out of it first. The guest may take a host atom's site while that atom stays beside it (within 3.3 Å for the lowest form, unless the path has a lower one, and about 4.7 Å on the way, or 0.3 Å more in the larger cell). It leaves out the energy to form the defect, and any trapping at others.", "method": "Plane-wave PAW DFT in our DFT code, on the host's r²SCAN lattice, with the supercell fixed and all atoms free. Forms were relaxed from many starts and joined by climbing-image elastic bands, in r²SCAN at 420 eV, in 64 sites with 2×2×2 k-points. The search then went on from its low forms and hops in 216 sites with one mean-value k-point. In all it took 118 relaxations and 49 bands in r²SCAN. r²SCAN's barrier is from single points on the deciding structures, at 520 eV with 2×2×2 k-points. HSE06's adds to each of those the change from r²SCAN to HSE06 in the 64-site cell, where both relaxed the forms and the bands. HSE06 had no search of its own. The number of unpaired electrons was held, and a path on which it changes could be lower. There is no zero-point, thermal, spin–orbit or added dispersion term.", "known_errors": "Against measured barriers of interstitials, r²SCAN missed 13 in covalent semiconductors, mostly silicon, by 0.11 eV on average (at worst 0.75 too low); 5 of H, Li and He in TiO₂, SnO₂ and In₂O₃ by 0.42 eV on average (at worst 1.15 too low); and 10 loosely measured ones, most in nitrides, by 0.43 eV on average (at worst 1.15 too low). HSE06 did about as well. None was of a halogen or in HfO₂, ZrO₂ or Al₂O₃, and a measured barrier can include trapping or be along a harder direction. The search can miss a lower form or path. A second one, with other random starts and twice the effort, moved 3 of 97 barriers by over 0.1 eV. VASP, on the same structures, came within 0.02 eV of 18 r²SCAN barriers of closed-shell defects in hosts with a gap, on average, and 0.11 at worst.", "migration_barrier_eV": {"r2SCAN": 0.59, "HSE06": 0.6}, "r2SCAN_barrier_is_for_travel": "in all three dimensions", "directions": {"about": "These are r²SCAN's as relaxed, and those by extent count from form A. Directions and planes are in the conventional cell, and stand for their equivalents, which together may span more dimensions than one path does. All but the lowest had a lighter search, and so are upper bounds.", "r2SCAN_barriers_by_extent_of_travel_eV": {"in all three dimensions": 0.58}}, "path": {"about": "Structures and energies here are r²SCAN's as relaxed, before the final single points, and energies count from form A. A letter stands for all of a form's copies by symmetry, and a hop may be taken either way. Up to five of the lowest forms are listed, with those on the path. Other atoms than those named may lie well off their sites.", "forms": {"A": {"r2SCAN_energy_eV": 0.0, "is": "Mn between the sites. Nearest to the guest are 4 Si at 2.41 to 2.49 Å and 6 Ge at 2.72 to 2.87 Å."}, "B": {"r2SCAN_energy_eV": 0.26, "is": "Mn between the sites. Nearest to the guest are 4 Ge at 2.47 to 2.53 Å and 6 Si at 2.70 to 2.87 Å."}, "C": {"r2SCAN_energy_eV": 0.47, "is": "Mn between the sites. Nearest to the guest are 3 Si at 2.37 Å and 3 Ge at 2.43 Å."}}, "hops": [{"hop": 1, "between": ["B", "A"], "largest_moves": "Mn by 2.4 Å", "r2SCAN_energies_along_it_eV": [0.26, 0.26, 0.3, 0.58, 0.39, 0.36, 0.0], "is_the_highest": true, "its_moments_or_occupations_change_on_the_way": true}], "a_sequence_of_hops_that_repeats": [1, 1], "at_the_highest_saddle": "Nearest to the guest are 3 Ge at 2.39 to 2.50 Å and 3 Si at 2.40 to 2.53 Å."}, "other_spins_with_energies_over_this_lowest_form": [{"unpaired_electrons": 1, "lowest_form_eV": {"r2SCAN_in_the_smaller_cell": 0.63}, "top_of_its_path_eV": {"r2SCAN_in_the_smaller_cell": 1.33}}], "r2SCAN_as_relaxed_by_sites_in_the_supercell_eV": {"64": 0.59, "216": 0.58, "64, for the larger cell's form and saddle": 0.59}, "structures": {"about": "The cells are the host's r²SCAN ones. The atoms are those within 4.5 Å of the guest, in Å from it, as r²SCAN relaxed them. The saddle needn't lie beside the lowest form.", "space_group": "F-43m (216)", "conventional_cell_ang": [[5.545, 0.0, 0.0], [0.0, 5.545, 0.0], [0.0, 0.0, 5.545]], "supercell_ang": [[0.0, 0.0, 16.635], [16.635, 0.0, 0.0], [0.0, 16.635, 0.0]], "lowest_form": ["Mn 0.00 0.00 0.00", "Si -1.42 -1.35 1.40", "Si -1.43 1.42 -1.36", "Si 1.33 1.45 1.43", "Si 1.40 -1.46 -1.46", "Ge 2.72 -0.01 -0.01", "Ge -0.02 -0.01 -2.78", "Ge -0.02 -2.78 -0.01", "Ge -0.03 0.02 2.85", "Ge -0.04 2.85 0.02", "Ge -2.87 0.01 0.01"], "highest_saddle": ["Mn 0.00 0.00 0.00", "Ge 1.04 -1.92 0.96", "Si -0.44 -0.33 2.34", "Si 2.37 -0.32 -0.40", "Ge 0.99 1.05 -1.96", "Ge -1.98 1.13 1.01", "Si -0.47 2.44 -0.44", "Ge -1.80 -1.69 -1.80", "Si -0.42 -3.18 -0.45", "Si -3.25 -0.32 -0.44", "Si -0.44 -0.34 -3.28", "Ge 0.95 1.05 3.72", "Ge 3.76 1.06 0.96", "Ge 0.94 3.81 0.94", "Si 2.34 2.43 2.32", "Ge 3.70 -1.72 -1.82", "Ge -1.82 -1.73 3.70"]}, "warnings_in_any_run_including_those_set_aside": {"cutoff_below_recommended": "The cutoff of 420 eV is below the recommended 500 eV.", "changed_orbitals": "An atom's p, d or f electrons moved to other orbitals or atoms between two SCF runs.", "neb_electronic_states": "The barrier may be based on energies from two different electronic states.", "neb_end_point": "The last end point is at least 0.153 eV higher than another geometry on the same side of the energy maximum, so the barrier from this end point is underestimated.", "barrier_in_doubt": "Irregular forces or failed SCFs left it unclear whether the highest-energy image is a first-order saddle point.", "changed_spin": "The magnetic moment of an atom or the cell changed by 1.8 Bohr magnetons between two SCF runs.", "band_order_not_read": "Two electronic states cross at the path's highest point."}, "run_times": ["a first look at one charge, with several r²SCAN relaxations side by side, in our DFT code (65 atoms): 1,791 s on 16 vCPUs (AMD EPYC).", "a stretch of the search, which is many r²SCAN relaxations and elastic bands, in our DFT code, 18 runs (65 atoms): 2,311 to 18,768 s each on 16 vCPUs (AMD EPYC, Intel Xeon).", "r²SCAN single point, in our DFT code, 6 runs (65 atoms): 62 to 163 s each on 16 vCPUs (AMD EPYC, Intel Xeon).", "a stretch of the search, which is many r²SCAN relaxations and elastic bands, in our DFT code (217 atoms): 6,922 s on 32 vCPUs (AMD EPYC).", "r²SCAN single point, at the higher cutoff and on the finer mesh, in our DFT code, 2 runs (217 atoms): 644 to 832 s each on 16 vCPUs (AMD EPYC).", "relaxations in r²SCAN and then in HSE06, in our DFT code (65 atoms): 582 s on 16 vCPUs (AMD EPYC).", "elastic bands in r²SCAN and then in HSE06, with their ends' relaxations, in our DFT code, 2 runs (65 atoms): 1,585 to 4,434 s each on 32 vCPUs (AMD EPYC, Intel Xeon).", "HSE06 single point, in our DFT code (65 atoms): 386 s on 16 vCPUs (AMD EPYC)."]}